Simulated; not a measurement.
{"material": "amorphous Al₀.₉La₀.₁O₁.₅ on monolayer MoS₂", "family": "amorphous insulators on monolayer channels", "design": {"channel": "MoS2", "host": "Al", "guest": "La", "share": 0.1, "nitrogen": 0}, "what": "one periodic stack of amorphous Al₀.₉La₀.₁O₁.₅ and monolayer MoS₂, with two interfaces", "formula": "Al47La5Mo12H8O82S24", "method": "A stack is periodic, with one perfect trigonal prismatic sheet of 12 formula units between the two faces of a film of the insulator. The film was melted and quenched alone by the learned potential PET-MAD, with every mass set to 25 u, and four hydrogens on each face, which extra anions balance (two H₂O in an oxide). Restraints kept it within 21 Å, the anions apart, and each hydrogen on an anion near its face. That potential, with D3's dispersion, laid the sheet on the film and set the stack's height. Then r²SCAN+rVV10 relaxed its atoms for up to about eight steps at Γ, and r²SCAN at one other k-point lined up the sheet and the film's middle by the potentials at their atoms. The insulator's edges are medians over 6 cells of the glass alone, which PET-MAD quenched and r²SCAN relaxed. They are from PBE0 with 1/ε∞ of exact exchange, in one snapshot of PET-MAD's zero-point and 300 K vibrations. The sheet is cut from the 2H crystal, as r²SCAN+rVV10 relaxes that. Its edges are the free sheet's in HSE06, each moved as spin–orbit coupling moves r²SCAN's. The code is our DFT code, but for the crystal, the spin–orbit shifts and the glass's ε∞, which are VASP's.", "check_against_measurements": {"summary": "This method failed its check, against 20 barriers for holes by photoemission on MoS₂ and WS₂ of one or more layers. A change of insulator was 1.31 eV off (root mean square), where 0.5 was allowed and predicting no change gives 1.28. The values were 1.0 eV off, and the worst, one each of TiO₂ and ZnO, 2.5 eV. Three changes of channel on silica were 0.95 eV off, against 0.57. Six conduction edges by internal photoemission were from 0.4 eV too low to 1.4 eV too high. These figures are from before hydrogen was tethered to the anions in the melt. The channel's gap, which the barrier for electrons subtracts, is unchecked, as are the density, the permittivity and the bonds.", "properties": {}}, "caveats": ["The barriers rest on the dipoles of the film's faces, which the potential and the assumed amount of hydrogen set, and the standard errors leave that out. The potential feels no long-range field, and nothing keeps a film unpolarised. So a stack's barriers are for the film's middle, between faces whose own can differ by 2 eV. An insulator that is grown on a sheet may meet it quite differently, and its screening of the sheet's gap isn't included.", "A stack has a gap if r²SCAN gives it over 0.3 eV at its one k-point. The others are averaged in, and the mean is unsound if they are the majority.", "By our own rule, a cell is partly crystallised if its cations' strongest Bragg peak is over half a perfect crystal's. Glassy ones have 0.15 to 0.4 of it, and some lie between.", "The hybrid's gaps of these glasses can miss those of real films by about 2 eV either way. Silica's is 9.9 eV against a measured 8.9 (Afanas'ev and Stesmans, 2000).", "The quick quench leaves defects in some films, such as molecules of water, or silicon with under four anions."], "against_photoemission": "This very pair wasn't compared. In the check's Al₂O₃ on monolayer MoS₂, the insulator's conduction edge over the channel's valence edge is 0.31 eV above one group's measured value, and the barrier for holes is 0.61 eV below one group's measured value. In the check's Al₂O₃ on multilayer MoS₂, the barrier for holes is within 0.1 eV of the median of 2 series of measurements (whose values span 0.0 eV). This design may miss by another amount.", "this_stack": {"electron_barrier_ev": 3.047, "hole_barrier_ev": 1.927, "r2scan_gap_at_one_k_point_ev": 2.043}, "mean_of_all_stacks": {"electron_barrier_ev": 2.324, "hole_barrier_ev": 2.651, "percent_with_a_gap": 100.0}, "partly_crystallised": false, "strongest_bragg_peak_of_the_cations": 0.211, "closest_pair_across_without_hydrogen": {"atoms": "S–O", "angstrom": 3.04}, "hydrogens_on_no_anion": 0, "oxygens_with_two_or_more_hydrogens": 1, "quench_ps": 14.1, "structure_from_learned_potential": {"lattice_angstrom": [[11.0, 0.0, 0.0], [-5.5, 9.526, 0.0], [0.0, 0.0, 25.071]], "sites_fractional": [["Mo", 0.1589, 0.6471, 0.0596], ["S", 0.8289, 0.3147, 0.9997], ["S", 0.8265, 0.3144, 0.1221], ["Mo", 0.3239, 0.9786, 0.0584], ["S", 0.9919, 0.6468, 0.9977], ["S", 0.9928, 0.6484, 0.122], ["Mo", 0.1588, 0.1479, 0.0593], ["S", 0.8242, 0.8135, 0.9985], ["S", 0.8255, 0.8147, 0.1214], ["Mo", 0.3249, 0.4808, 0.0596], ["S", 0.9922, 0.1488, 0.998], ["S", 0.9931, 0.1472, 0.1224], ["Mo", 0.4911, 0.8135, 0.0591], ["S", 0.1583, 0.4799, 0.9981], ["S", 0.1602, 0.482, 0.1223], ["Mo", 0.4905, 0.314, 0.0586], ["S", 0.1582, 0.9806, 0.9967], ["S", 0.1591, 0.9807, 0.121], ["Mo", 0.6569, 0.6463, 0.0596], ["S", 0.3247, 0.315, 0.9969], ["S", 0.3253, 0.3145, 0.1213], ["Mo", 0.8256, 0.9821, 0.06], ["S", 0.4912, 0.6467, 0.9973], ["S", 0.4911, 0.6482, 0.1215], ["Mo", 0.6583, 0.1465, 0.0597], ["S", 0.3248, 0.8126, 0.9968], ["S", 0.3255, 0.8146, 0.1211], ["Mo", 0.8264, 0.4816, 0.0601], ["S", 0.4922, 0.147, 0.9971], ["S", 0.488, 0.146, 0.1192], ["Mo", 0.9925, 0.8135, 0.0594], ["S", 0.6593, 0.4809, 0.9975], ["S", 0.6571, 0.4786, 0.1209], ["Mo", 0.9946, 0.3143, 0.0609], ["S", 0.6591, 0.9811, 0.9975], ["S", 0.6572, 0.9799, 0.1216], ["O", 0.5095, 0.9668, 0.6052], ["O", 0.6457, 0.503, 0.8446], ["O", 0.6875, 0.5335, 0.5463], ["O", 0.786, 0.1944, 0.4163], ["O", 0.02, 0.2717, 0.5698], ["Al", 0.7846, 0.732, 0.7196], ["O", 0.7065, 0.2915, 0.7935], ["O", 0.7285, 0.6138, 0.4381], ["O", 0.8746, 0.7915, 0.7914], ["O", 0.675, 0.5643, 0.3346], ["Al", 0.2439, 0.6028, 0.3655], ["Al", 0.8233, 0.8858, 0.6315], ["Al", 0.7744, 0.0542, 0.3806], ["Al", 0.2603, 0.9696, 0.7138], ["Al", 0.2627, 0.2758, 0.7146], ["Al", 0.9999, 0.7354, 0.7751], ["O", 0.6913, 0.1117, 0.693], ["Al", 0.8204, 0.6965, 0.2867], ["O", 0.6698, 0.6211, 0.232], ["Al", 0.6013, 0.8104, 0.7916], ["O", 0.6902, 0.2176, 0.3173], ["O", 0.2277, 0.6078, 0.8642], ["Al", 0.0498, 0.9401, 0.5427], ["O", 0.7292, 0.6946, 0.6483], ["O", 0.2483, 0.3805, 0.767], ["O", 0.4182, 0.4343, 0.3852], ["Al", 0.8142, 0.6389, 0.498], ["Al", 0.5191, 0.1557, 0.2887], ["Al", 0.9093, 0.9493, 0.4592], ["O", 0.4141, 0.9781, 0.3054], ["Al", 0.5271, 0.3932, 0.349], ["Al", 0.0652, 0.2836, 0.7821], ["Al", 0.2188, 0.1341, 0.4571], ["O", 0.9751, 0.4005, 0.6446], ["O", 0.5138, 0.9215, 0.4026], ["O", 0.7122, 0.3055, 0.8897], ["O", 0.8979, 0.8212, 0.505], ["O", 0.4541, 0.2648, 0.3012], ["O", 0.8222, 0.1121, 0.2345], ["Al", 0.8097, 0.2684, 0.8416], ["Al", 0.5997, 0.3294, 0.8389], ["O", 0.1743, 0.2705, 0.4558], ["Al", 0.7904, 0.239, 0.2576], ["Al", 0.7414, 0.5615, 0.6151], ["O", 0.2047, 0.3216, 0.6547], ["O", 0.9633, 0.9595, 0.8855], ["La", 0.9282, 0.4265, 0.5571], ["O", 0.8707, 0.4788, 0.3686], ["O", 0.926, 0.128, 0.3347], ["Al", 0.324, 0.5772, 0.5159], ["Al", 0.3161, 0.7094, 0.724], ["O", 0.986, 0.3675, 0.8165], ["O", 0.0683, 0.9903, 0.429], ["Al", 0.4918, 0.4562, 0.5348], ["O", 0.9577, 0.3794, 0.2814], ["O", 0.1462, 0.6001, 0.7489], ["O", 0.4987, 0.0958, 0.4879], ["Al", 0.0223, 0.269, 0.6471], ["O", 0.3923, 0.8961, 0.7125], ["O", 0.92, 0.613, 0.6046], ["Al", 0.5298, 0.8234, 0.577], ["O", 0.159, 0.4142, 0.3563], ["O", 0.1333, 0.8356, 0.55], ["O", 0.4266, 0.7012, 0.7752], ["O", 0.6714, 0.9454, 0.3233], ["Al", 0.854, 0.9882, 0.8383], ["Al", 0.0521, 0.2925, 0.306], ["O", 0.9813, 0.9006, 0.6073], ["O", 0.6212, 0.6588, 0.7599], ["Al", 0.7486, 0.3011, 0.3796], ["O", 0.4717, 0.426, 0.6091], ["Al", 0.1295, 0.7178, 0.5001], ["O", 0.3662, 0.5935, 0.6848], ["O", 0.8894, 0.649, 0.7184], ["O", 0.7715, 0.9203, 0.4201], ["O", 0.9024, 0.6049, 0.2639], ["Al", 0.492, 0.8866, 0.3338], ["Al", 0.8091, 0.0588, 0.7142], ["O", 0.8935, 0.0868, 0.6347], ["O", 0.9715, 0.2278, 0.721], ["O", 0.1367, 0.6612, 0.3394], ["O", 0.6072, 0.326, 0.3992], ["O", 0.2824, 0.4105, 0.5483], ["O", 0.9487, 0.6, 0.4881], ["O", 0.7371, 0.9843, 0.7804], ["O", 0.1863, 0.1104, 0.5279], ["O", 0.4469, 0.3955, 0.7128], ["O", 0.1637, 0.846, 0.6671], ["La", 0.8599, 0.4177, 0.717], ["O", 0.0201, 0.1257, 0.8118], ["O", 0.4946, 0.5995, 0.4972], ["Al", 0.8108, 0.5981, 0.3825], ["Al", 0.259, 0.403, 0.4098], ["Al", 0.8482, 0.0924, 0.5655], ["O", 0.8516, 0.862, 0.2691], ["O", 0.2428, 0.8242, 0.4485], ["La", 0.1696, 0.897, 0.365], ["O", 0.9698, 0.6076, 0.8215], ["Al", 0.1321, 0.2437, 0.5274], ["Al", 0.5061, 0.326, 0.6608], ["O", 0.4226, 0.2085, 0.8425], ["Al", 0.0533, 0.7843, 0.616], ["Al", 0.0985, 0.563, 0.8174], ["O", 0.9447, 0.0698, 0.5126], ["O", 0.7129, 0.8964, 0.5804], ["Al", 0.9756, 0.5413, 0.308], ["Al", 0.4901, 0.2269, 0.4499], ["O", 0.6863, 0.8036, 0.8512], ["O", 0.2935, 0.572, 0.4339], ["Al", 0.427, 0.5419, 0.7429], ["O", 0.2248, 0.1103, 0.7315], ["La", 0.5653, 0.6909, 0.4103], ["O", 0.7462, 0.1712, 0.5502], ["O", 0.1521, 0.2715, 0.2584], ["O", 0.441, 0.1425, 0.6711], ["Al", 0.4261, 0.9221, 0.4582], ["Al", 0.8255, 0.9986, 0.2815], ["Al", 0.7189, 0.6703, 0.8255], ["O", 0.8186, 0.9032, 0.7018], ["O", 0.9329, 0.7548, 0.3526], ["O", 0.1705, 0.8816, 0.7762], ["O", 0.3349, 0.1171, 0.4151], ["Al", 0.57, 0.0564, 0.5427], ["O", 0.4029, 0.6507, 0.5847], ["O", 0.6867, 0.4064, 0.6524], ["O", 0.1731, 0.5957, 0.5254], ["La", 0.1994, 0.0679, 0.831], ["O", 0.5005, 0.8776, 0.5131], ["O", 0.4088, 0.7029, 0.3375], ["O", 0.6264, 0.2111, 0.2274], ["O", 0.4427, 0.3136, 0.4935], ["Al", 0.3447, 0.4874, 0.6227], ["Al", 0.5205, 0.0351, 0.6714], ["O", 0.8067, 0.1165, 0.8718], ["H", 0.694, 0.6962, 0.2066], ["H", 0.6607, 0.5418, 0.2119], ["H", 0.2408, 0.2789, 0.2669], ["H", 0.596, 0.1848, 0.191], ["H", 0.2119, 0.6191, 0.9009], ["H", 0.7652, 0.0915, 0.9068], ["H", 0.7302, 0.3341, 0.9264], ["H", 0.9214, 0.886, 0.9115]]}, "structure_after_r2scan": {"lattice_angstrom": [[11.0, 0.0, 0.0], [-5.5, 9.526, 0.0], [0.0, 0.0, 25.071]], "sites_fractional": [["Mo", 0.1613, 0.6162, 0.0582], ["S", 0.8318, 0.2833, 0.9973], ["S", 0.8283, 0.284, 0.1211], ["Mo", 0.3266, 0.9484, 0.0571], ["S", 0.9949, 0.6162, 0.9956], ["S", 0.9952, 0.617, 0.1206], ["Mo", 0.1611, 0.1166, 0.0583], ["S", 0.8275, 0.7835, 0.9962], ["S", 0.8285, 0.7837, 0.1203], ["Mo", 0.3283, 0.45, 0.0583], ["S", 0.9955, 0.1189, 0.9967], ["S", 0.9955, 0.1157, 0.1219], ["Mo", 0.4949, 0.7837, 0.0574], ["S", 0.1607, 0.4484, 0.9965], ["S", 0.1634, 0.4514, 0.1214], ["Mo", 0.4938, 0.283, 0.0573], ["S", 0.1603, 0.9501, 0.9952], ["S", 0.1613, 0.949, 0.1201], ["Mo", 0.6608, 0.6171, 0.058], ["S", 0.3269, 0.2832, 0.9954], ["S", 0.3285, 0.2832, 0.1205], ["Mo", 0.8289, 0.9513, 0.0585], ["S", 0.4941, 0.6163, 0.9954], ["S", 0.4946, 0.618, 0.1201], ["Mo", 0.6619, 0.1165, 0.0581], ["S", 0.3272, 0.7819, 0.9951], ["S", 0.3283, 0.7836, 0.1199], ["Mo", 0.8288, 0.4505, 0.0583], ["S", 0.4951, 0.1161, 0.9951], ["S", 0.4917, 0.1145, 0.1183], ["Mo", 0.9947, 0.7828, 0.0579], ["S", 0.6614, 0.451, 0.9961], ["S", 0.6604, 0.4492, 0.1198], ["Mo", 0.9963, 0.2833, 0.06], ["S", 0.6628, 0.9511, 0.9955], ["S", 0.6609, 0.9496, 0.1205], ["O", 0.5085, 0.9735, 0.6061], ["O", 0.6425, 0.5114, 0.8469], ["O", 0.691, 0.5511, 0.547], ["O", 0.7929, 0.2046, 0.4131], ["O", 0.0211, 0.2801, 0.5709], ["Al", 0.7849, 0.7411, 0.7216], ["O", 0.703, 0.2983, 0.7946], ["O", 0.7345, 0.6301, 0.4378], ["O", 0.8719, 0.7999, 0.7947], ["O", 0.6754, 0.5726, 0.3348], ["Al", 0.2461, 0.6104, 0.3623], ["Al", 0.8261, 0.8961, 0.6327], ["Al", 0.7831, 0.0646, 0.3785], ["Al", 0.2542, 0.9696, 0.7182], ["Al", 0.2642, 0.2811, 0.7159], ["Al", 0.9944, 0.7396, 0.78], ["O", 0.6896, 0.1187, 0.6936], ["Al", 0.8165, 0.7, 0.2852], ["O", 0.6588, 0.6056, 0.2326], ["Al", 0.5982, 0.8187, 0.7926], ["O", 0.6903, 0.229, 0.3163], ["O", 0.225, 0.6073, 0.8659], ["Al", 0.0564, 0.9476, 0.5442], ["O", 0.7328, 0.7053, 0.6502], ["O", 0.2469, 0.3853, 0.7681], ["O", 0.4192, 0.4428, 0.3858], ["Al", 0.8174, 0.652, 0.4982], ["Al", 0.5192, 0.1676, 0.2881], ["Al", 0.909, 0.9597, 0.4598], ["O", 0.4152, 0.9893, 0.3044], ["Al", 0.5277, 0.4021, 0.3496], ["Al", 0.0637, 0.2912, 0.783], ["Al", 0.2133, 0.1407, 0.4551], ["O", 0.979, 0.409, 0.6459], ["O", 0.504, 0.923, 0.402], ["O", 0.7152, 0.3208, 0.892], ["O", 0.9054, 0.8348, 0.5054], ["O", 0.4554, 0.2776, 0.3005], ["O", 0.815, 0.1173, 0.232], ["Al", 0.8079, 0.279, 0.8428], ["Al", 0.5979, 0.3382, 0.8396], ["O", 0.1752, 0.2812, 0.4554], ["Al", 0.7891, 0.247, 0.2569], ["Al", 0.7428, 0.573, 0.6157], ["O", 0.2058, 0.3267, 0.6559], ["O", 0.9568, 0.9674, 0.8884], ["La", 0.9287, 0.4345, 0.5588], ["O", 0.8712, 0.4889, 0.3677], ["O", 0.9289, 0.1326, 0.3305], ["Al", 0.3247, 0.5851, 0.5181], ["Al", 0.3129, 0.7171, 0.7252], ["O", 0.9827, 0.3742, 0.817], ["O", 0.0645, 0.0, 0.4262], ["Al", 0.4952, 0.4685, 0.5357], ["O", 0.9575, 0.3857, 0.2802], ["O", 0.1435, 0.6082, 0.751], ["O", 0.4998, 0.1032, 0.4875], ["Al", 0.0239, 0.2758, 0.6479], ["O", 0.3898, 0.9058, 0.7142], ["O", 0.9209, 0.6214, 0.6062], ["Al", 0.5304, 0.8312, 0.5777], ["O", 0.1614, 0.421, 0.3536], ["O", 0.1374, 0.8423, 0.5526], ["O", 0.4234, 0.7089, 0.7765], ["O", 0.6719, 0.9578, 0.323], ["Al", 0.8499, 0.9965, 0.84], ["Al", 0.0544, 0.2999, 0.3035], ["O", 0.9844, 0.9098, 0.6083], ["O", 0.6194, 0.6682, 0.7613], ["Al", 0.7499, 0.3107, 0.3789], ["O", 0.4752, 0.4397, 0.61], ["Al", 0.1303, 0.7249, 0.5015], ["O", 0.3629, 0.6006, 0.6861], ["O", 0.8845, 0.6529, 0.7232], ["O", 0.7723, 0.9296, 0.4194], ["O", 0.8987, 0.608, 0.2619], ["Al", 0.4914, 0.8957, 0.3329], ["Al", 0.8077, 0.0667, 0.7151], ["O", 0.8932, 0.0946, 0.6353], ["O", 0.9709, 0.2348, 0.7218], ["O", 0.1378, 0.6687, 0.3372], ["O", 0.6075, 0.3333, 0.3994], ["O", 0.2827, 0.4178, 0.549], ["O", 0.9496, 0.6096, 0.4893], ["O", 0.7347, 0.9914, 0.7812], ["O", 0.1848, 0.1178, 0.5262], ["O", 0.4478, 0.4047, 0.7137], ["O", 0.1571, 0.848, 0.6712], ["La", 0.8595, 0.4246, 0.717], ["O", 0.0167, 0.1345, 0.8143], ["O", 0.4935, 0.609, 0.4975], ["Al", 0.813, 0.6101, 0.3818], ["Al", 0.259, 0.4127, 0.4088], ["Al", 0.8479, 0.101, 0.5659], ["O", 0.8355, 0.8596, 0.2652], ["O", 0.2403, 0.8345, 0.4502], ["La", 0.171, 0.9043, 0.3655], ["O", 0.9699, 0.6156, 0.8274], ["Al", 0.131, 0.2525, 0.527], ["Al", 0.5083, 0.3375, 0.6607], ["O", 0.4221, 0.2155, 0.8451], ["Al", 0.0542, 0.7917, 0.6182], ["Al", 0.0965, 0.5693, 0.8191], ["O", 0.9427, 0.0835, 0.5113], ["O", 0.714, 0.9039, 0.581], ["Al", 0.9752, 0.549, 0.3067], ["Al", 0.4901, 0.2358, 0.4509], ["O", 0.681, 0.8121, 0.8528], ["O", 0.2937, 0.5824, 0.4309], ["Al", 0.4248, 0.5494, 0.7441], ["O", 0.2276, 0.1161, 0.7342], ["La", 0.563, 0.7006, 0.4103], ["O", 0.7449, 0.1794, 0.5512], ["O", 0.1531, 0.2775, 0.2555], ["O", 0.4444, 0.1558, 0.6691], ["Al", 0.4245, 0.9287, 0.4588], ["Al", 0.8188, 0.0021, 0.2784], ["Al", 0.714, 0.6786, 0.8275], ["O", 0.8221, 0.9134, 0.7034], ["O", 0.9351, 0.7633, 0.3491], ["O", 0.166, 0.8857, 0.7805], ["O", 0.3348, 0.1278, 0.4154], ["Al", 0.5682, 0.0643, 0.5436], ["O", 0.4029, 0.6585, 0.5862], ["O", 0.689, 0.4172, 0.6523], ["O", 0.1735, 0.6016, 0.5255], ["La", 0.1968, 0.0763, 0.8329], ["O", 0.4993, 0.8851, 0.5139], ["O", 0.4107, 0.7118, 0.3341], ["O", 0.6277, 0.2269, 0.2262], ["O", 0.453, 0.3263, 0.4959], ["Al", 0.3442, 0.495, 0.6241], ["Al", 0.5184, 0.0448, 0.672], ["O", 0.8008, 0.1249, 0.8726], ["H", 0.679, 0.6724, 0.2041], ["H", 0.6542, 0.5224, 0.2172], ["H", 0.2462, 0.295, 0.2629], ["H", 0.5959, 0.1866, 0.1912], ["H", 0.2022, 0.6017, 0.903], ["H", 0.7387, 0.0883, 0.903], ["H", 0.7518, 0.389, 0.9203], ["H", 0.9124, 0.8856, 0.9108]]}, "definitions": "The barrier for holes is the channel's valence edge less the insulator's, and that for electrons is the insulator's conduction edge less the channel's. By our own rule, the glass's valence edge passes over one filled level for every 20 anions, which in oxides usually puts it 0.2 to 0.7 eV under the highest, and with nitrogen can put it further. Its conduction edge passes over up to as many empty levels that are spread over fewer than ten atoms.", "run_times": ["r²SCAN and HSE06 on the channel in our DFT code, 2 runs (3 to 12 atoms): 8 to 30 s each on 16 vCPUs (AMD EPYC, Intel Xeon).", "melt, quench and vibrations of the glass with PET-MAD, 6 runs (120 atoms): 2,777 to 2,895 s each on 4 vCPUs (AMD EPYC).", "r²SCAN relaxation of the glass in our DFT code, 6 runs (120 atoms): 106 to 367 s each on 16 vCPUs (AMD EPYC, Intel Xeon).", "levels of the glass in our DFT code, once with HSE06 and twice with dielectric-dependent PBE0, 6 runs (120 atoms): 172 to 497 s each on 16 vCPUs (AMD EPYC, Intel Xeon).", "melt and quench of the film with PET-MAD, 16 runs (142 atoms): 2,081 to 4,354 s each on 4 vCPUs (AMD EPYC).", "relaxation of the sheet on the film with PET-MAD and D3, 16 runs (178 atoms): 449 to 817 s each on 4 vCPUs (AMD EPYC).", "r²SCAN+rVV10 relaxation of the stack in our DFT code, 16 runs (178 atoms): 58 to 168 s each on 16 vCPUs (AMD EPYC, Intel Xeon)."]}